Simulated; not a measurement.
{"formula": "Ta4Co2C", "space_group": "Fd-3m", "property": "plasma frequency and Fermi velocity", "method": {"name": "r²SCAN", "program": "The DFT code and BoltzTraP2 26.3.1", "known_error": "In our tests on 28 metals, its plasma frequencies missed the measured ones by 13% in the median and were mostly too high, most of all in the magnets Fe and FeSn, at 1.7 and 2.6 times the measured."}, "notes": ["BoltzTraP2 interpolated the bands from 56 irreducible k-points. The sums over the Fermi surface are at 300 K, without spin–orbit coupling. The plasma frequency is Drude's, unscreened. All electrons are taken to have one mean free path λ, which isn't calculated. Correlations that make electrons heavier are left out.", "These are the figures of the magnetic order that is given, and can change much with that order.", "The remaining notes are on the crystal's structure and ground state.", "r²SCAN puts the magnetic metals Cr, Fe and Co too low in energy beside many of their compounds, so one that has been made can seem unstable, most of all where that element is among its competing phases.", "r²SCAN can give a metal moments that are too large, or that the real one lacks, and can choose the wrong order."], "structure": {"origin_choice": 2, "cell": {"a": 11.626}, "sites": [["Ta", "16c", 0, 0, 0], ["Ta", "48f", 0.4389, 0.125, 0.125], ["Co", "32e", 0.2074, 0.2074, 0.2074], ["C", "16d", 0.5, 0.5, 0.5]], "relaxed_in": "r²SCAN", "starting_structure": "a calculated one from the Materials Project"}, "values": {"plasma_frequency_eV": 1.98, "rms_fermi_velocity_1e5_m_per_s": 1.88, "resistivity_times_mean_free_path_1e-16_ohm_m2": 27.9, "spin_polarisation_of_current_percent": 33}, "ground_state": {"method": "r²SCAN", "program": "dft", "energy_above_hull_meV_per_atom": 22, "magnetic_order": "ferromagnetic"}, "notes_on_the_results": {"notes": ["The mean plasma frequency is 1.62 eV for the majority spin and 1.14 eV for the minority spin, which add in squares. In these sums the two spins have 0.23 and 0.36 states per eV and atom, with root-mean-square velocities of 2.45 and 1.39 × 10⁵ m/s. With one relaxation time, the current's spin polarisation is 33%, in favour of the majority spin."]}, "run_times": {"this_property": ["r²SCAN single point with band energies, 7 runs (28 atoms, 6×6×6 k-mesh, spin-polarised): from 27 s (bands at 16 k-points) to 1.7 min (bands at 160 k-points) on 16 vCPUs (AMD EPYC), summing to 7.4 min.", "BoltzTraP2, band interpolation and Boltzmann transport, 3 runs (28 atoms, 35 bands): from 5 s (16 irreducible k-points) to 5 s (56 irreducible k-points) on 4 vCPUs (AMD EPYC), summing to 15 s.", "Together these used 2.0 vCPU-hours."]}}